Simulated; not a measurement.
{"formula": "BaSrTiSe4", "space_group": "P2_1/m", "property": "Seebeck coefficient against doping and temperature", "of": {"carriers": "holes"}, "method": {"name": "Boltzmann equation at a constant relaxation time, on r²SCAN's bands with spin–orbit coupling and without rVV10", "program": "The DFT code and BoltzTraP2 26.3.1", "known_error": "In our only tests with gaps over 1 eV in r²SCAN, on three oxides and TiCoSb, whose gaps reach 2.2 eV, it fell short of all 14 measured coefficients, typically by a third. Our checks add no k-points between the lines that a note describes, so a value can occasionally be off by several times what they show, above all where many bands cross near an edge, as in a supercell."}, "notes": ["Each mass is that of one parabolic band with as many holes and the same conductivity or Seebeck coefficient.", "While one sign of carrier conducts, the coefficient depends on how the relaxation time changes with energy, and not on its length. The second set of values has scattering in proportion to the density of states, which in doped crystals missed measurements by more, nearly always falling short, and sometimes had the wrong sign.", "The highest power factor is sought among the dopings of 10¹⁷ to 10²¹ per cm³ that give the coefficient the carriers' own sign, and leave the Fermi level within 0.5 eV of the gap.", "Doping only moves the Fermi level in the static crystal's bands, which is crude at 10²¹ per cm³. Phonon drag and polarons are left out, and whether the crystal can be so doped or so heated isn't calculated.", "The remaining notes are on the crystal's structure and ground state.", "The gap in r²SCAN+rVV10 is typically 20 to 30% too narrow, by our tests."], "caution": "Some of these results are doubtful; see the notes after them.", "structure": {"cell": {"a": 7.053, "b": 6.983, "c": 8.948, "beta": 108.31}, "sites": [["Ba", "2e", 0.2284, 0.25, 0.4305], ["Sr", "2e", 0.277, 0.25, 0.9502], ["Ti", "2e", 0.7198, 0.25, 0.8067], ["Se", "2e", 0.903, 0.25, 0.0767], ["Se", "2e", 0.9172, 0.25, 0.6339], ["Se", "4f", 0.4911, 0.5086, 0.7485]], "relaxed_in": "r²SCAN+rVV10", "starting_structure": "a calculated one from the Alexandria database"}, "values": {"net_doping_per_cm3": [1e+18, 1e+19, 1e+20, 1e+21], "seebeck_coefficient_microvolt_per_K": {"300 K": [629, 431, 234, 66], "600 K": [694, 496, 298, 106], "900 K": [727, 529, 330, 132]}, "seebeck_coefficient_with_scattering_by_density_of_states_microvolt_per_K": {"300 K": [612, 413, 215, 53], "600 K": [674, 475, 278, 88], "900 K": [705, 507, 308, 110]}, "seebeck_coefficient_by_axis_microvolt_per_K": {"best conducting": {"300 K": [630, 432, 236, 69], "600 K": [698, 499, 302, 109], "900 K": [730, 531, 333, 135]}, "second": {"300 K": [610, 412, 212, 56], "600 K": [669, 471, 274, 91], "900 K": [712, 514, 316, 124]}, "third": {"300 K": [644, 445, 248, 23], "600 K": [681, 482, 280, 53], "900 K": [697, 498, 298, 94]}}, "conductivity_over_relaxation_time_1e18_per_ohm_m_s": {"300 K": [0.025, 0.25, 2.5, 23], "600 K": [0.023, 0.23, 2.3, 21], "900 K": [0.02, 0.2, 2.0, 18]}, "conductivity_over_relaxation_time_by_axis_1e18_per_ohm_m_s": {"best conducting": {"300 K": [0.064, 0.64, 6.3, 60], "600 K": [0.06, 0.6, 5.9, 55], "900 K": [0.053, 0.53, 5.3, 48]}, "second": {"300 K": [0.0077, 0.077, 0.74, 5.5], "600 K": [0.0058, 0.058, 0.57, 4.6], "900 K": [0.0046, 0.046, 0.46, 3.8]}, "third": {"300 K": [0.0036, 0.036, 0.36, 2.9], "600 K": [0.0034, 0.034, 0.33, 2.3], "900 K": [0.0027, 0.027, 0.26, 1.8]}}, "undoped_seebeck_coefficient_microvolt_per_K": {"900 K": 504}, "undoped_seebeck_coefficient_with_scattering_by_density_of_states_microvolt_per_K": {"900 K": 435}, "undoped_seebeck_coefficient_by_axis_microvolt_per_K": {"best conducting": {"900 K": 749}, "second": {"900 K": -555}, "third": {"900 K": 150}}, "undoped_conductivity_over_relaxation_time_1e18_per_ohm_m_s": {"900 K": 3.9e-05}, "undoped_conductivity_over_relaxation_time_by_axis_1e18_per_ohm_m_s": {"best conducting": {"900 K": 9.1e-05}, "second": {"900 K": 1.8e-05}, "third": {"900 K": 7.8e-06}}, "undoped_carriers_of_each_sign_per_cm3": {"900 K": 1300000000000000.0}, "fermi_level_below_the_valence_band_top_eV": {"300 K": [-0.13, -0.07, -0.01, 0.11], "600 K": [-0.31, -0.19, -0.07, 0.1], "900 K": [-0.51, -0.33, -0.15, 0.07]}, "conductivity_mass_in_electron_masses": {"300 K": [1.1, 1.1, 1.1, 1.2], "600 K": [1.2, 1.2, 1.2, 1.4], "900 K": [1.4, 1.4, 1.4, 1.6]}, "seebeck_mass_in_electron_masses": {"300 K": [2.9, 2.8, 2.8, 2.2], "600 K": [2.4, 2.4, 2.3, 1.9], "900 K": [2.0, 2.0, 2.0, 1.7]}, "highest_power_factor_over_relaxation_time_1e10_W_per_m_K2_s": {"300 K": 15, "600 K": 29, "900 K": 35}, "doping_at_that_power_factor_per_cm3": {"300 K": 3e+20, "600 K": 4e+20, "900 K": 5e+20}, "seebeck_coefficient_at_that_power_factor_microvolt_per_K": {"300 K": 159, "600 K": 175, "900 K": 185}, "gap_of_these_bands_eV": 2.04}, "ground_state": {"method": "r²SCAN+rVV10", "program": "dft", "energy_above_hull_meV_per_atom": 19, "magnetic_order": "none"}, "notes_on_the_results": {"notes": ["The bands have a gap of 2.04 eV, against a gap of 2.06 eV without spin–orbit coupling.", "Within 0.3 eV of their top, the valence bands have maxima at the zone-boundary point k = (0.5, 0, 0) (one valley) and at the zone-boundary point k = (0.5, 0, 0) (one valley, 0.05 eV lower). Here k is in the reciprocal axes of the conventional cell. Valleys with a barrier of under 15 meV between them count as one. Where two bands cross, the interpolation can make the crossing look like a valley.", "The sums count the calculated bands' states within 1.2 eV of the band edges, with BoltzTraP2's limit on the Fermi function's argument (fd._FD_XMAX) set to 60. For the second set, our script finds the mean squared velocity at each energy in bins of 0.005 meV, on up to eight randomly shifted k-meshes.", "BoltzTraP2 interpolated the bands from 634 k-points that symmetry leaves distinct, and misses further points near the edges by about 1 meV. The crystal's lattice planes lie up to 8.5 Å apart, so each k-point near a band edge was put on a line of 12 across the zone, at right angles to those planes. As a check, the sums were repeated with lines of half as many, and with a Fourier series that is smoother from one line to the next, each time with other random shifts. That changes the given tables of Seebeck coefficients and conductivities by 5% or less, with a coefficient's size taken as at least 86 μV/K and at most 500.", "The undoped values hang on the gap, and the coefficient above all on the assumption that electrons and holes have the same relaxation time. At 900 K they hold only for a perfect crystal, since a real one's defects can outnumber so few carriers. At 300 and 600 K so few carriers cross the gap that they aren't given.", "The values without an axis are for grains of all orientations side by side. In so low a symmetry the axes are the conductivity's principal ones, which are found anew at each doping and temperature. It can conduct under 5% as well along the third as it does at best, so the coefficient there is of little use."]}, "run_times": {"this_property": ["r²SCAN single point (14 atoms, 24 k-points): 15 s on 4 vCPUs (AMD EPYC).", "r²SCAN single point (14 atoms, 96 k-points): 12 s on 16 vCPUs (AMD EPYC).", "r²SCAN single point with band energies (14 atoms, 24 k-points, bands at 76 k-points): 18 s on 16 vCPUs (AMD EPYC).", "r²SCAN single point with band energies, 2 runs (14 atoms, 24 k-points): 15 s (bands at 13 k-points) and 20 s (bands at 22 k-points) on 4 vCPUs (AMD EPYC).", "r²SCAN+SOC single point with band energies, 4 runs (14 atoms, 24 k-points): from 29 s (bands at 33 k-points) to 3.2 min (bands at 127 k-points) on 16 vCPUs, summing to 7.8 min.", "r²SCAN+SOC single point with band energies, 2 runs (14 atoms, 24 k-points, bands at 133 k-points): 3.4 to 4.2 min each on 16 vCPUs (Intel Xeon).", "BoltzTraP2, band interpolation and Boltzmann transport, 3 runs (14 atoms, 18 bands): from 15 s to 23 s (both of those: 634 irreducible k-points) on 4 vCPUs (AMD EPYC), summing to 60 s.", "BoltzTraP2, band interpolation and search for valleys (14 atoms, 18 bands, 374 irreducible k-points): 3 s on 4 vCPUs (AMD EPYC).", "Together these used 4.3 vCPU-hours."]}}